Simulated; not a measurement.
{"material": "amorphous Si₅₁K₂₈B₁₆Li₅ oxide", "nominal_atomic_percent": {"B": 6.6, "K": 11.55, "Li": 2.06, "O": 58.76, "Si": 21.03}, "how_its_cells_were_made": "The learned potential PET-MAD-S 1.6 cooled 6 melts of about 100 atoms (starting temperature 3800 to 4300 K) at 100 to 120 K/ps, with its pressure corrected to DFT's, to 45% of their starting temperature, and then to 300 K in a few ps. VASP, in r²SCAN+rVV10 without spin, then relaxed each glass's atoms and volume at 0 K. Springs kept the hot anions from pairing. So fast a quench leaves more disorder than a real glass has, and the composition may really crystallise or unmix.", "caution": "Some of these results are doubtful; see the notes after them.", "cell": "Number 4 of 6. One cell's values scatter about the glass's.", "atoms_in_the_cell": {"B": 6, "K": 12, "Li": 2, "O": 58, "Si": 21}, "structure": {"method": "A learned potential's quench, last relaxed in r²SCAN+rVV10 by our DFT code.", "cubic_cell_side_angstrom": 11.597, "positions_angstrom": {"B": [[6.93, 3.4, 6.0], [2.63, 5.74, 10.65], [7.18, 8.02, 6.04], [8.16, 8.82, 4.56], [8.15, 1.0, 9.09], [3.44, 3.67, 1.63]], "K": [[7.28, 6.48, 1.23], [10.16, 2.93, 7.1], [11.35, 2.88, 10.44], [8.83, 9.97, 7.99], [4.79, 8.49, 3.11], [9.74, 6.07, 5.17], [8.32, 11.29, 1.4], [0.73, 3.02, 4.1], [3.81, 5.37, 4.46], [10.43, 7.11, 10.85], [5.11, 3.01, 9.09], [11.28, 10.75, 11.08]], "Li": [[10.12, 2.88, 1.83], [5.28, 0.11, 9.81]], "O": [[7.08, 6.59, 6.2], [3.05, 6.81, 11.4], [2.93, 11.14, 6.03], [0.31, 4.67, 6.32], [5.65, 10.79, 0.05], [1.61, 7.98, 9.68], [6.53, 8.68, 7.16], [4.69, 3.73, 2.25], [10.89, 9.05, 9.05], [3.63, 9.35, 10.84], [9.41, 1.03, 8.94], [5.16, 5.47, 7.7], [3.96, 1.21, 10.37], [5.96, 9.13, 9.7], [8.71, 5.07, 11.14], [1.55, 9.58, 7.65], [4.19, 7.82, 8.23], [7.13, 3.07, 3.0], [0.67, 6.41, 1.46], [3.0, 8.52, 5.5], [9.99, 4.85, 8.78], [5.59, 8.2, 0.7], [2.55, 4.65, 2.04], [3.05, 3.08, 5.18], [11.29, 8.57, 2.66], [0.9, 9.51, 5.07], [4.63, 1.37, 6.71], [0.05, 3.82, 1.42], [4.72, 10.45, 7.84], [5.89, 1.45, 1.3], [2.15, 8.04, 3.01], [8.85, 9.36, 3.53], [1.41, 8.76, 0.57], [6.82, 8.45, 4.65], [5.64, 3.49, 5.6], [7.78, 3.42, 9.73], [3.43, 0.28, 1.18], [9.22, 6.89, 2.79], [4.89, 1.46, 4.1], [8.61, 8.49, 5.85], [8.94, 2.42, 0.44], [1.09, 6.72, 5.0], [2.69, 5.97, 6.94], [6.62, 3.82, 0.52], [9.38, 8.94, 0.93], [1.34, 1.06, 11.24], [7.36, 4.18, 7.04], [5.42, 10.93, 2.67], [3.12, 2.79, 0.68], [7.51, 5.97, 8.85], [6.92, 0.74, 9.14], [7.4, 0.59, 3.87], [7.89, 2.62, 5.44], [3.24, 5.5, 9.44], [5.51, 10.89, 5.35], [0.43, 7.16, 7.49], [9.62, 2.14, 3.49], [1.65, 4.92, 11.13]], "Si": [[8.06, 3.53, 11.37], [5.25, 9.23, 11.2], [8.11, 2.09, 3.89], [0.62, 8.47, 8.45], [1.67, 8.15, 4.56], [4.47, 11.36, 6.52], [1.16, 4.88, 1.14], [5.84, 0.16, 4.01], [5.35, 8.97, 8.2], [0.93, 7.94, 1.9], [1.08, 6.01, 6.53], [5.01, 0.09, 1.25], [6.76, 5.65, 7.45], [4.42, 2.38, 5.39], [2.1, 9.78, 6.17], [9.62, 8.36, 2.39], [2.46, 8.28, 11.01], [8.6, 4.88, 9.46], [3.78, 6.25, 8.09], [6.06, 2.98, 1.79], [2.86, 1.29, 11.52]]}}, "density": {"method": "The volume that VASP's r²SCAN+rVV10 gave after the learned potential's quench.", "known_error": "It was 4% from the measured density (root mean square) in 45 oxide glasses and dense films.", "g_per_cm3": 2.2}, "thermal_conductivity": {"method": "Calculated by the harmonic theory of Allen and Feldman, in r²SCAN+rVV10 without spin, by our plane-wave PAW DFT code. That relaxed the cell's atoms again at its volume, to 0.003 eV/Å, and found its force constants by perturbation theory, at 500 eV and Γ. They were interpolated to 4×4×4 wavevectors, with the long-ranged forces of the Born charges. A mode's diffusivity sums its couplings to the others by the heat flux, and we gave that sum's delta function a Gaussian's standard deviation of 1.4 meV, which is four spacings of the lower half of the modes. The modes have Bose–Einstein statistics, and the structure is frozen at every temperature. Anharmonicity, the long free paths of sound waves, any electrons' heat and a film's interfaces are left out.", "known_error": "It usually reads low, and it failed its check on films. For about 55 bulk oxide glasses at room temperature, it gave a median 0.8 of the measured value, and 0.65 to 1.1 for eight in ten. About a quarter of those were measured as diffusivities, which we multiplied by our own heat capacities. For 19 oxide and nitride films the median was 0.8 too, but that range was 0.5 to 1.6, and it predicted the changes between one laboratory's films no better than assuming none. In–Zn and In–Ga–Zn oxides read 0.45 to 0.75, and no oxide of Hf or Zr could be checked. Other temperatures are nearly unchecked, and the cold values can be much lower still, as Si₃N₄'s was at 100 K.", "cautions": ["Some of these results are doubtful; see the notes after them."], "at_300_k_w_per_m_k": 0.557, "along_x_y_and_z_at_300_k_w_per_m_k": [0.48, 0.476, 0.715], "by_temperature_w_per_m_k": {"100 K": 0.326, "150 K": 0.417, "200 K": 0.479, "250 K": 0.523, "300 K": 0.557, "400 K": 0.604, "500 K": 0.633, "600 K": 0.653}, "notes_on_the_results": {"cautions": ["In this cell, some interpolated modes away from Γ are imaginary, and are left out."]}}, "dielectric_response": {"method": "Perturbation theory in r²SCAN+rVV10 by our DFT code, on a shifted 2×2×2 mesh, with the ions' part from the harmonic modes at Γ. One soft mode can dominate that part in a cell.", "known_error": "These weren't themselves checked against measurements. In 356 oxide cells both constants were a median 2% above those of a method in VASP, whose static constant erred by about 25% against measured oxides. That one was 1.6 to 1.8 times too high for five of nine films with much La or Zr, and only 0.4 to 0.6 of the four highest measured constants, those of Nb₂O₅, SrTa₂O₆, LaLuO₃ and a bismuth borate.", "electronic_dielectric_constant": 2.17, "static_dielectric_constant": 6.13, "mean_born_charges_e": {"B": 1.99, "K": 1.16, "Li": 1.03, "O": -1.56, "Si": 2.97}}, "notes_on_the_results": {"caution": ["In this cell, as last relaxed in r²SCAN+rVV10 by our DFT code, boron has only two neighbours within 2 Å at 1 of 6 sites. The learned potential's fast quench often leaves such atoms, which a real glass needn't have. In r²SCAN+rVV10, cells with them typically have a harmonic mode at 1,800 to 2,100 cm⁻¹, which cells without them lack."]}, "run_times": ["r²SCAN+rVV10 relaxation, perturbation theory with a field and Allen–Feldman sums in our DFT code (99 atoms): 555 s on 16 vCPUs (AMD EPYC)."]}